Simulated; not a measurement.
{"formula": "SrSi7P10", "space_group": "P1", "property": "second-order optical susceptibility", "method": {"name": "r²SCAN perturbation theory to third order, for the electrons at low frequency with the ions held", "program": "The DFT code, with our own scripts for the figures over directions", "known_error": "In our tests on CdTe, ZnGeP₂, GaAs and ZnO, whose gaps in r²SCAN are under 1.5 eV, the largest entries were 1.2, 1.2, 1.35 and 3.2 times those measured with infrared light (ZnO's by Zu et al., arXiv:2304.14532), and a smaller entry was far rougher."}, "notes": ["The response has local fields but no excitons, and keeps r²SCAN's own gap, which is about 1.2 eV on its k-mesh, though a mesh can miss the band edges.", "d is half of χ⁽²⁾, in Voigt's notation with x along a and y in the plane of a and b. Symmetry, and Kleinman's at low frequency, gives the entries that aren't listed, and all change sign in the inverted crystal.", "A powder's d is Kurtz and Perry's root mean square over orientations, which ignores phase matching. The largest d is a size, without its sign."], "structure": {"cell": {"a": 6.185, "b": 8.095, "c": 8.193, "alpha": 106.77, "beta": 99.14, "gamma": 105.19}, "sites": [["Sr", "1a", -0.0001, 0.0031, 0.0009], ["Si", "1a", 0.0431, 0.8233, 0.4481], ["Si", "1a", 0.2342, 0.5837, 0.0865], ["Si", "1a", 0.4197, 0.2963, 0.7406], ["Si", "1a", 0.4875, 0.6384, 0.5226], ["Si", "1a", 0.5702, 0.0096, 0.363], ["Si", "1a", 0.6662, 0.3803, 0.1713], ["Si", "1a", 0.9501, 0.4617, 0.6196], ["P", "1a", 0.1027, 0.3513, 0.8182], ["P", "1a", 0.2136, 0.7252, 0.6468], ["P", "1a", 0.28, 0.092, 0.4569], ["P", "1a", 0.3508, 0.4269, 0.2509], ["P", "1a", 0.443, 0.8462, 0.081], ["P", "1a", 0.5452, 0.1608, 0.9139], ["P", "1a", 0.6722, 0.5546, 0.7285], ["P", "1a", 0.7579, 0.9046, 0.5586], ["P", "1a", 0.8392, 0.2518, 0.3473], ["P", "1a", 0.9161, 0.6389, 0.1644]], "relaxed_in": "r²SCAN", "starting_structure": "a calculated one from the Open Quantum Materials Database"}, "values": {"powder_d_pm_per_V": 85.4, "largest_d_with_pump_and_harmonic_polarised_alike_pm_per_V": 160, "light_polarised_for_that_d": "at θ = 52° from z and φ = −62° from x", "d_pm_per_V": {"d11": -86.6, "d23": -78.8, "d31": 58.3, "d32": 46.0, "d12": 44.0, "d33": -40.4, "d14": -24.0, "d22": -14.5, "d13": 10.3, "d16": 1.18}, "refractive_indices_for_light_polarised": {"at θ = 78° from z and φ = 165° from x": 3.151, "at θ = 40° from z and φ = 60° from x": 3.158, "at θ = 53° from z and φ = −95° from x": 3.255}, "miller_ratio_pm_per_V": 0.111}, "ground_state": {"method": "r²SCAN", "program": "dft", "energy_above_hull_meV_per_atom": 0, "magnetic_order": "none"}, "notes_on_the_results": {"notes": ["Miller's ratio is the powder's d over the cube of the mean linear susceptibility. The run bounds its own numerical error at 0.07 pm/V in an entry of d.", "The remaining notes are on the crystal's structure and ground state.", "At its size, the gap in r²SCAN is typically 20 to 40% too narrow, by our tests, and can be under half the real one."]}, "run_times": {"this_property": ["r²SCAN DFPT Raman tensors and χ⁽²⁾ with their ground state (18 atoms, 36 k-points, 175-point k-mesh for the density and further k-points of its own for the field's response): 25 min on 16 vCPUs (AMD EPYC)."]}}